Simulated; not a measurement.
{"subject": "Segregation of Ru in place of Rh to the coincidence interface of RhAl(110) with O-terminated α-quartz SiO2(0001)", "series": ["Guests in place of Rh at the coincidence interface of RhAl(110) with O-terminated α-quartz SiO2(0001), in which the guest changes", "Ru in place of Rh at the interfaces of RhAl (CsCl type), in which the other material or the faces that meet changes"], "method": "Plane-wave PAW r²SCAN, at a cutoff of 540 eV, with no spin–orbit coupling, zero-point energy or entropy. The periodic cell has 224 sites and one guest for every 1.25 nm² of the interface, 8.4 Å from its images. Its size is fixed, and its second interface, whose atoms are held, is 12.4 Å away across the RhAl. The learned potential PET-MAD proposed forms at the interface from 94 starts. r²SCAN relaxed 15 of those forms, mostly the likeliest to be lowest. The perfect crystal, in a cell of 128 sites, was searched likewise. Throughout, the perfect crystal included, the guest replaces one Rh atom. It may prefer another sort of site, which isn't compared here. A guest beside a vacancy wasn't tried, and a large one may lie lower there. Nor was it tried on the sites of the SiO2 or inside that, where it may lie lower. Relaxations ran to 0.015 eV/Å, looser than the program's default, on 3 k-points with a Gaussian smearing of 0.25 eV. Each energy is a single point on 21 k-points, at a smearing of 0.15 eV, with a search for lower electronic states, extrapolated to no smearing. In those the program solves a few k-points and interpolates to the rest, which isn't its default, and the search's trials take a coarser mesh. The other cells' meshes are about as dense. The other methods are such single points on r²SCAN's lowest structures, scaled to their own volume of RhAl: PBEsol (510 eV, lengths × 0.9977) and RPBE (510 eV, lengths × 1.0142). Neighbours are an element's atoms up to 1.25 times as far as its nearest. A segregation energy is a form's energy less that of the guest's lowest form in the perfect crystal, so a negative one means that the interface binds it. Whether the guest would dissolve or precipitate isn't tested.", "known_errors": "In our tests on 6 cases at interfaces, twice the area moved the lowest segregation energy by 0.04 eV on average (8% of the mean size, and at most 0.11 eV), and the change in the work of separation by 0.07 eV on average (8% of the mean size, and at most 0.18 eV). Harder searches on other potentials found a form over 0.05 eV lower, in the bulk or at the interface, in none of 20 random cases, and on the faces in 4 of 20. None of those tests had a compound wire or SiO2. ", "lab_check": "Too few measurements could be compared to pass or fail our segregation energies at interfaces. Against the only one, a loosely measured enthalpy at Al's interface with Al₂O₃, r²SCAN bound the guest too weakly, by 57% of the measured size.", "clean_interface": {"method": "r²SCAN", "surface_cells_of_wire_and_partner": [10, 6], "angle_between_their_shortest_lattice_vectors_deg": 0.0, "wire_strain_percent": 0, "partner_principal_strains_percent": [0.9, -1.1], "wire_thickness_A": 12.4, "partner_thickness_A": 11.0, "wire_atoms_in_a_full_layer": 20, "wire_atoms_added_at_the_interface": 2, "wires_outer_layers": [{"atoms": 2, "spacing_from_the_partners_first_layer_A": 0.04}, {"atoms": 20, "spacing_from_the_partners_first_layer_A": 2.06}], "pairs_across_the_interface": {"Al-O": {"shortest_A": 1.72, "within_2.24_A": {"pairs_per_nm2": 12.8, "mean_A": 1.83}}, "Al-Si": {"shortest_A": 2.69, "within_2.78_A": {"pairs_per_nm2": 0.8, "mean_A": 2.69}}, "Rh-O": {"shortest_A": 2.26, "within_2.5_A": {"pairs_per_nm2": 2.4, "mean_A": 2.31}}, "Rh-Si": {"shortest_A": 3.27}}, "work_of_parting_one_layer_within_the_wire_J_m2": 3.95, "partner": "Every layer of it has distorted, by 0.22 to 1.19 Å.", "found_by": "learned potentials' searches over translations and the number of the wire's formula units, with the lowest forms relaxed in r²SCAN. The orientation and termination were chosen, and the interface was kept sharp.", "antisites": "The clean interface already has Rh on a site of the crystal's Al (1.0 Å from the plane). Sites here are named by their atoms in the clean cell. So a guest or vacancy in such an atom's place is really on the other sublattice, and its binding includes that antisite's removal, while the other element in its place restores the crystal's order."}, "doubts": ["Some of these results are doubtful; see the notes after them."], "in_the_perfect_crystal": [{"form": "in place of Rh", "r²SCAN": {"site_without_the_guest": {"neighbours": "8 Al at a mean 2.58 Å and 6 Rh at a mean 2.98 Å", "Voronoi_volume_A3": 13.2}, "guest_to_neighbours_A": {"Al": [2.56, 2.56, 2.56, 2.56, 2.56, 2.56, 2.56, 2.56], "Rh": [3.0, 3.0, 3.0, 3.0, 3.0, 3.0]}, "guest_Voronoi_volume_A3": 13.0, "largest_move_of_the_host_A": 0.02, "guest_Bader_charge_e": -2.42, "guest_Hirshfeld_moment_muB": 0.0}, "PBEsol": {"guest_Hirshfeld_moment_muB": 0.0}, "RPBE": {"guest_Hirshfeld_moment_muB": 0.0}}], "at_the_interface": [{"form": "in place of Rh, 1.0 Å from the plane (the roomiest site)", "such_places_per_nm2": 0.8, "r²SCAN": {"site_without_the_guest": {"neighbours": "6 Rh at a mean 2.67 Å, 5 Al at a mean 2.96 Å and 4 O at a mean 3.39 Å", "Voronoi_volume_A3": 17.1}, "guest_to_neighbours_A": {"Rh": [2.6, 2.6, 2.61, 2.66, 2.7, 2.71], "Al": [2.84, 3.02, 3.06, 3.06, 3.07], "O": [3.02, 3.36, 3.41]}, "guest_Voronoi_volume_A3": 17.0, "largest_move_of_the_host_A": 0.14, "guest_Bader_charge_e": 0.14, "guest_Hirshfeld_moment_muB": 1.97, "segregation_energy_eV": 0.29}}, {"form": "in place of Rh, 3.3 Å from the plane", "such_places_per_nm2": 0.8, "r²SCAN": {"site_without_the_guest": {"neighbours": "7 Al at a mean 2.57 Å and 7 Rh at a mean 2.94 Å", "Voronoi_volume_A3": 13.4}, "guest_to_neighbours_A": {"Al": [2.54, 2.55, 2.55, 2.56, 2.57, 2.57, 2.65], "Rh": [2.68, 2.87, 2.99, 3.0, 3.0, 3.02, 3.03]}, "guest_Voronoi_volume_A3": 13.3, "largest_move_of_the_host_A": 0.03, "guest_Bader_charge_e": -1.89, "guest_Hirshfeld_moment_muB": 0.0, "segregation_energy_eV": 0.47}}, {"form": "in place of Rh, 3.3 Å from the plane (the tightest site)", "such_places_per_nm2": 0.8, "r²SCAN": {"site_without_the_guest": {"neighbours": "8 Al at a mean 2.60 Å and 6 Rh at a mean 2.94 Å", "Voronoi_volume_A3": 13.3}, "guest_to_neighbours_A": {"Al": [2.53, 2.53, 2.56, 2.56, 2.57, 2.58, 2.61, 2.68], "Rh": [2.85, 2.93, 2.99, 2.99, 3.0, 3.02]}, "guest_Voronoi_volume_A3": 13.1, "largest_move_of_the_host_A": 0.04, "guest_Bader_charge_e": -2.08, "guest_Hirshfeld_moment_muB": 0.0, "segregation_energy_eV": 0.51}}, {"form": "in place of Rh, 3.3 Å from the plane", "such_places_per_nm2": 0.8, "r²SCAN": {"site_without_the_guest": {"neighbours": "7 Al at a mean 2.58 Å and 7 Rh at a mean 2.93 Å", "Voronoi_volume_A3": 13.3}, "guest_to_neighbours_A": {"Al": [2.53, 2.57, 2.57, 2.58, 2.6, 2.6, 2.62], "Rh": [2.6, 2.91, 2.93, 2.98, 3.0, 3.01, 3.02]}, "guest_Voronoi_volume_A3": 13.2, "largest_move_of_the_host_A": 0.07, "guest_Bader_charge_e": -1.84, "guest_Hirshfeld_moment_muB": 0.0, "segregation_energy_eV": 0.51}}, {"form": "in place of Rh, 3.2 Å from the plane", "such_places_per_nm2": 0.8, "r²SCAN": {"site_without_the_guest": {"neighbours": "8 Al at a mean 2.63 Å and 6 Rh at a mean 2.95 Å", "Voronoi_volume_A3": 13.6}, "guest_to_neighbours_A": {"Al": [2.54, 2.54, 2.54, 2.55, 2.55, 2.57, 2.73, 2.78], "Rh": [2.85, 2.98, 2.99, 3.0, 3.02, 3.02]}, "guest_Voronoi_volume_A3": 13.4, "largest_move_of_the_host_A": 0.05, "guest_Bader_charge_e": -1.99, "guest_Hirshfeld_moment_muB": 0.0, "segregation_energy_eV": 0.51}}, {"form": "in place of Rh, 3.3 Å from the plane", "such_places_per_nm2": 0.8, "r²SCAN": {"site_without_the_guest": {"neighbours": "8 Al at a mean 2.62 Å and 6 Rh at a mean 2.94 Å", "Voronoi_volume_A3": 13.5}, "guest_to_neighbours_A": {"Al": [2.52, 2.54, 2.54, 2.55, 2.55, 2.58, 2.72, 2.78], "Rh": [2.85, 2.87, 3.0, 3.01, 3.01, 3.02]}, "guest_Voronoi_volume_A3": 13.3, "largest_move_of_the_host_A": 0.05, "guest_Bader_charge_e": -1.94, "guest_Hirshfeld_moment_muB": 0.0, "segregation_energy_eV": 0.52}}, {"form": "in place of Rh, 3.3 Å from the plane", "such_places_per_nm2": 0.8, "r²SCAN": {"site_without_the_guest": {"neighbours": "8 Al at a mean 2.61 Å and 6 Rh at a mean 2.94 Å", "Voronoi_volume_A3": 13.3}, "guest_to_neighbours_A": {"Al": [2.52, 2.53, 2.55, 2.56, 2.56, 2.58, 2.63, 2.71], "Rh": [2.84, 2.93, 2.99, 3.0, 3.0, 3.01]}, "guest_Voronoi_volume_A3": 13.2, "largest_move_of_the_host_A": 0.05, "guest_Bader_charge_e": -2.04, "guest_Hirshfeld_moment_muB": 0.0, "segregation_energy_eV": 0.52}}], "lowest_form": {"segregation_energy_eV": {"r²SCAN": 0.29}, "agreement": "In r²SCAN the guest prefers the bulk."}, "structure": {"about": "The lowest form at the interface, relaxed in r²SCAN, in Å, from the guest outwards. The interface is normal to z.", "cell": [[0.0, 8.425, 0.0], [-14.893, 0.0, 0.0], [0.569, 0.2, 23.412]], "atoms": "Ru 0.00 0.00 0.00; Rh -1.47 2.12 -0.28; Rh 1.50 2.11 -0.28; Rh -1.39 -2.19 -0.26; Rh -1.44 -0.05 -2.23; Rh 1.58 -0.04 -2.19; Rh 1.53 -2.23 -0.12; Al -2.84 -0.05 0.08; Al 3.01 -0.04 0.11; O 1.08 -1.63 2.31; Al 0.06 2.08 -2.25; Al -0.47 -2.31 1.96; Al 0.10 -2.13 -2.21; O -2.75 0.12 1.93; O 2.87 0.21 1.84; Si 2.26 -0.73 2.97; O -1.21 2.07 2.97; Al -2.64 1.96 2.02; Al 0.01 4.11 0.18; O -1.67 -1.91 3.38; Al -2.94 2.10 -2.21; Al -2.98 -2.13 -2.19; Al 0.06 -0.02 -4.27; Al 3.04 -2.13 -2.15; Al 3.04 2.10 -2.21; Si -3.18 -1.11 2.91; O 1.58 0.09 4.19; O -0.07 -4.09 2.09; Si -0.28 3.29 3.34; Rh -4.36 -2.11 -0.08; O 1.12 2.70 3.88; Rh -4.41 2.03 -0.22; Rh 4.48 2.01 -0.23; Rh -4.41 -0.02 -2.18; Rh -1.44 -4.22 -2.23; Rh 1.55 -4.21 -2.19; Rh 4.51 -2.15 -0.23; Rh -1.44 2.09 -4.32; Rh -1.44 -2.12 -4.31; Rh 1.55 2.09 -4.31; Rh 4.54 0.00 -2.20; Rh 1.56 -2.12 -4.30; O 3.59 3.21 1.55; Al -2.90 -4.19 0.25; O -4.14 -2.11 2.18; Al 3.05 4.19 0.13; Al -2.94 -0.01 -4.27; O 3.43 -1.67 3.57; Al 3.05 -0.02 -4.26; Si 1.16 1.45 4.92; O -3.23 3.80 2.06; O -3.59 -0.35 4.29; O -4.10 2.04 3.36; O -0.29 1.26 5.59; Si -1.45 -2.73 4.86; Al -5.85 -0.01 0.28; Al 5.99 0.04 0.07; Al 0.05 -4.23 -4.26; O -0.30 -2.03 5.74; O -0.96 4.22 4.49; Si -4.01 1.13 4.76; Rh -4.41 -4.21 -2.16; Si 4.75 3.51 2.67; Si -4.71 3.52 2.78; Rh -4.42 2.10 -4.29; Rh -4.42 -2.11 -4.30; Si 3.57 -2.85 4.66; O 2.13 -3.01 5.39; Rh -1.44 -0.01 -6.38; Rh 4.53 4.19 -2.17; O -6.23 0.16 2.01; Rh 1.55 -0.03 -6.37; Rh 4.52 -2.12 -4.29; Rh 4.53 2.10 -4.29; Al -5.88 -2.10 -2.11; O 6.40 -0.97 1.49; O -2.89 1.78 5.71; Al -5.91 2.10 -2.19; Al -2.92 -4.22 -4.26; O 2.22 1.82 6.06; Al 3.04 -4.23 -4.24; Al 6.00 -2.11 -2.19; Al 6.02 2.10 -2.15; O 5.48 2.19 3.27; Al 0.04 -2.13 -6.40; Al 0.06 2.08 -6.44; O -5.73 3.36 1.55; O -2.88 -2.77 5.53; Si -1.51 1.63 6.56; O 4.01 4.22 3.93; Si 1.08 -2.49 6.49; O 4.62 0.91 5.38; Al -5.92 -4.14 0.03; Al -5.90 -0.01 -4.25; Al -2.92 -2.12 -6.42; Al 6.06 4.19 0.15; Al 6.03 -0.01 -4.23; Al -2.92 2.08 -6.43; O 5.86 -4.05 1.89; Al 3.03 2.08 -6.41; Al 3.04 -2.13 -6.42; Si 5.94 1.29 4.52; O 1.63 -1.21 7.31; Rh -7.37 2.07 -0.24; Rh -7.38 -0.01 -2.18; Si 3.71 1.51 6.57; Rh -7.44 -2.17 -0.23; Rh -4.41 -0.01 -6.38; O -5.46 1.13 5.40; O 6.70 0.00 3.93; Rh 1.54 -4.24 -6.35; Rh -1.43 -4.24 -6.38; Rh 4.53 -0.02 -6.34; O -1.65 0.45 7.64; O 4.68 -2.50 5.78; O -6.81 -2.08 3.29; O -5.44 4.22 4.03; Si 7.48 -0.70 2.69; O -1.20 3.02 7.34; Si -4.12 -2.37 6.51; O -5.45 -2.17 5.63; O -3.81 -0.97 7.25; Si -6.38 -2.95 4.56; Al -5.90 -4.22 -4.24; O 0.80 -3.71 7.50; Al 0.05 -0.04 -8.48; Al 6.02 -4.22 -4.24; O 3.65 0.43 7.76; Rh -7.38 -4.20 -2.19; Rh -7.38 -2.11 -4.28; Rh -7.39 2.11 -4.29; Si -2.71 -0.53 8.36; Rh -4.41 -4.22 -6.36; O 4.29 2.90 7.15; Rh -1.45 -2.11 -8.46; Rh 1.53 -2.17 -8.44; Si 2.62 -0.60 8.43; Rh 4.53 -4.23 -6.34; Rh -1.43 2.06 -8.52; Rh 1.54 2.08 -8.50; Al -5.89 2.09 -6.41; Al -5.91 -2.12 -6.41; Al 3.03 -0.02 -8.46; Al 6.01 2.09 -6.41; Al -2.91 -0.01 -8.55; Al 6.03 -2.13 -6.38; Si -0.09 3.65 8.33; O 6.97 2.01 5.55; O -1.96 -1.87 8.83; O 0.88 2.49 8.91; Si 6.13 -2.74 6.43; Si -6.58 1.73 6.40; O -4.23 -3.57 7.58; Al 0.04 -4.24 -8.51; O 7.17 -3.38 5.35; O 6.62 -1.30 6.96; Rh -7.39 0.00 -6.35; O 1.77 0.14 9.59; Rh -4.42 2.09 -8.47; Rh -4.41 -2.11 -8.47; O -6.07 3.12 7.02; Rh 4.53 2.06 -8.44; Rh 4.55 -2.14 -8.44; O 3.52 -1.77 9.08; Al -2.92 -4.24 -8.47; Al 3.03 -4.26 -8.43; O -4.21 2.50 8.79; O -3.38 0.19 9.62; O -6.77 0.69 7.62; Si 1.15 1.50 10.16; Si -5.13 3.68 8.21; Al -5.94 -0.02 -8.49; Al 6.01 -0.03 -8.46; O -0.77 -4.04 9.58; Si 5.12 3.56 8.36; O 6.03 -3.70 7.73; Si -1.28 -2.60 10.10; Rh 1.54 -0.22 -10.41; Rh -1.33 -0.16 -10.50; Rh -7.38 -4.23 -6.35; O -0.10 -1.68 10.68; Si -3.79 1.68 10.13; Al 0.09 2.11 -10.77; Si 7.37 -0.61 8.20; O -6.49 -1.65 8.86; O 4.09 4.14 9.48; Al 3.08 -2.14 -10.51; O 6.03 2.45 9.08; Al -5.91 -4.22 -8.50; Si 3.61 -2.92 10.19; Al -2.96 -2.04 -10.61; Al 6.00 -4.23 -8.46; O -0.09 1.39 11.20; O 6.33 -0.14 9.36; Rh 1.60 4.12 -10.43; Rh 4.51 -0.12 -10.41; Al -2.84 2.03 -10.80; Rh -4.49 -0.05 -10.44; Rh -1.44 -4.29 -10.43; Rh -7.39 -2.13 -8.44; Rh -7.38 2.09 -8.47; O -2.60 2.41 10.91; O 2.21 -3.05 10.99; Al 0.42 -2.26 -11.43; O 2.17 2.18 11.29; Al 3.16 1.93 -11.21; Si 6.03 1.24 10.16; O -2.29 -2.85 11.35; O 4.62 1.15 10.96; O -6.02 4.26 9.41; Rh 4.44 3.97 -10.41; Rh -4.41 4.11 -10.41; Si -6.30 -2.71 10.07; O -4.99 1.47 11.20; O -5.10 -2.24 11.02; Al -5.89 -2.14 -10.68; Al 6.05 2.10 -10.60; Al -5.97 2.14 -10.73; O 4.66 -2.50 11.41; Al 5.81 -2.22 -11.14; Rh -7.52 -0.20 -10.44; O 7.16 1.53 11.29; O 7.26 -2.87 10.99; Rh -7.47 -4.27 -10.44"}, "notes_on_the_results": {"doubts": ["In PBEsol and RPBE, at the interface, there's no value. Another form or spin state lies over 0.05 eV below r²SCAN's lowest there, in those methods."]}, "run_times": ["relaxations with the learned potential PET-MAD, which propose the guest's sites, 2 runs (128 to 224 atoms): 49 to 450 s each on 16 vCPUs (Intel Xeon).", "r²SCAN relaxation, 2 runs (128 atoms): 124 to 265 s each on 8 vCPUs (AMD EPYC, Intel Xeon).", "r²SCAN single point, with a search for lower electronic states, in the DFT code, 2 runs (128 to 224 atoms): 39 to 75 s each on one H200.", "r²SCAN single point, with a search for lower electronic states, in the DFT code (128 atoms): 749 s on 16 vCPUs (Intel Xeon).", "PBEsol stresses of the perfect crystal, for its lattice, in the DFT code (2 atoms): 10 s on 16 vCPUs (AMD EPYC).", "PBEsol single point, with a search for lower electronic states, in the DFT code (128 atoms): 149 s on 16 vCPUs (Intel Xeon 6975P-C).", "PBEsol single point, with a search for lower electronic states, in the DFT code, 2 runs (128 to 224 atoms): 21 to 34 s each on one H200.", "RPBE stresses of the perfect crystal, for its lattice, in the DFT code (2 atoms): 8 s on 16 vCPUs (AMD EPYC).", "RPBE single point, with a search for lower electronic states, in the DFT code (128 atoms): 117 s on 16 vCPUs (AMD EPYC).", "RPBE single point, with a search for lower electronic states, in the DFT code, 2 runs (128 to 224 atoms): 27 to 33 s each on one H200.", "r²SCAN relaxation (224 atoms): 18 s on one H200.", "r²SCAN relaxation, 13 runs (224 atoms): 167 to 661 s each on 16 vCPUs (AMD EPYC, Intel Xeon, Intel Xeon 6975P-C).", "r²SCAN relaxation, 4 runs (224 atoms): 14 to 31 s each on one H100.", "r²SCAN single point, with a search for lower electronic states, in the DFT code, 8 runs (224 atoms): 60 to 86 s each on one H100.", "PBEsol single point, with a search for lower electronic states, in the DFT code (224 atoms): 30 s on one H100.", "RPBE single point, with a search for lower electronic states, in the DFT code (224 atoms): 34 s on one H100."]}